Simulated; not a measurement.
{"title": "Selective deposition: Ru(PhEt)(Et-chd) [(1-ethyl-1,4-cyclohexadiene)(ethylbenzene)ruthenium] on a layer of the inhibitor aniline on bare Cu(111)", "layer": {"each_molecule_binds_by": "aniline → C₆H₆N* + ½ H₂", "molecules_in_the_full_cell": 8, "molecules_per_nm2": 5.4, "note": "The layer is taken as given here, whether or not it would form and last at a process's temperature."}, "notation": "A star marks what is bound to the surface, and an inhibitor's group is written as its formula in square brackets.", "series": [{"series": "Selective deposition: Ru(PhEt)(Et-chd) [(1-ethyl-1,4-cyclohexadiene)(ethylbenzene)ruthenium] on a layer of aniline on each surface", "what_changes": "the surface"}, {"series": "Selective deposition: each precursor on a layer of aniline on bare Cu(111)", "what_changes": "the precursor"}, {"series": "Selective deposition: Ru(PhEt)(Et-chd) [(1-ethyl-1,4-cyclohexadiene)(ethylbenzene)ruthenium] on a layer of each inhibitor on bare Cu(111)", "what_changes": "the inhibitor"}], "method": {"slab": "The slab was cut from the bulk crystal, with 4 atomic layers. The lowest 2 are held at the bulk's places. Its pattern was then repeated in a wider cell. Learned potentials proposed the layer's packing. For this record DFT relaxed all but the 54 held atoms of the slab's 212 (Cu₁₀₈C₄₈H₄₈N₈), in a periodic cell of 13.08 by 13.08 Å at 120° (1.48 nm²) that is 32.5 Å high. Those atoms and that height are the full layer's.", "dft": "Plane-wave PAW DFT, with a cutoff of 510 eV (around which the plane waves fade out), a 2×2 mesh of k-points shifted from Γ by 0.5 and 0.5 of a step, Gaussian smearing of 0.2 eV and a dipole correction. Each gas is one molecule in a box, at the same cutoff. Structures were converged on r²SCAN+rVV10's own forces, to 0.05 eV/Å, or at worst 0.1, unless a doubt says otherwise, by our optimiser, in which a learned potential only chooses the next point. Each energy is then a single point with a search for lower electronic states, magnetic ones included. The values in optB88-vdW and rev-vdW-DF2 are such single points on r²SCAN+rVV10's structures, and not those methods' own minima or saddles.", "search": "The structures were proposed by the potential PET-MAD (PET-MAD-S 1.6, learned from r²SCAN without spin), with D3(BJ) added. For binding, the whole precursor was dropped on the layer from up to 40 starts, and the lowest were briefly annealed with the layer. A reaction's own start counts as bound too, unless the potential's way in to it has a hump that would hinder it. A lower start behind such a hump is noted, or listed as a reaction if it binds by over 1.8 eV. Each search's energies count from the lowest, in DFT, of a few forms of the layer alone, among them any lower one that it had itself made. These reactions were searched, unless a note says otherwise: the sort that is fastest on the clean face and up to two others, at the roomiest places that the layer leaves, and the likeliest of a few sorts of attack on the inhibitor. For each, the precursor was lowered into the layer from up to 40 starts, held with its bonds half made, and annealed. The lowest structures were climbed to saddles, or scanned along those bonds. Where the top was low, the precursor was also drawn back out by stages, to look for a higher point on its way in. DFT then converged the best path's top and its products, but didn't follow the path between them. A saddle has a negative curvature in DFT along the reacting bonds, and may have soft unstable motions besides. Where none was reached, the top is a structure that springs held, without the springs' energy, which can lie above or below the true saddle. Where the way in has a top too, the values are for the one whose free energy at 500 K is estimated to be higher, and each rate takes whichever is higher by its own method and temperature. A second learned potential also annealed some of the best structures, and its structure is used where DFT found that clearly lower. A lower pose or path, or another reaction altogether, may exist.", "states": "All of these are r²SCAN+rVV10's, unless a key names another method. An atom's number is its place in the cell, and a bonded neighbour is any atom within about 1.3 times the sum of the covalent radii, which at a saddle can be a mere contact. Energies count from the surface before the step, with any arriving gas far away. The dipole is the whole cell's, and is positive where its positive end is on top. The room above a site is the mean distance to the inhibitors' nearest heavy atom from points 1.5, 3 and 4.5 Å above it, each counted up to 6 Å. Positions are those of the precursor and the atoms that hold it, with the vacuum along +z.", "rates": "Rates are by transition-state theory, from each named method's energies on r²SCAN+rVV10's structures, with a value for each temperature. The spread is the range of the methods' logarithms. rev-vdW-DF2 and optB88-vdW are close kin, so their agreement shows little. Gases are ideal, with their translation, rigid rotation, symmetry number and spin. Estimated vibrations come from a rule of ours, which turns a gas's rigid motions into soft vibrations and is fitted to calculated ones, so their prefactors are only typical ones. On 919 calculated states, most of them outside that fit, it misses the free energy's thermal part by 12% on average (about 13-fold in a rate at 280 °C), and by far more with bulky ligands, so it's shifted to match a like calculated state where there is one. For a bulky precursor that is bonded or reacting on an insulator's layer, that shift instead comes from fits of ours to how tightly its structure is held, made on about 4,000 calculated states. With each face left out in turn, they miss those states' thermal part by 5% on average (about threefold in a rate at 250 °C). They're less sure in the most crowded states, and at a top that is no saddle. On a conductor's layer the same fits are used, and are less sure, since they were made on insulators. They're corrected there by half of their mean miss on the clean face, for that precursor or else for others. Every site is taken to cover 0.2 nm², to match the calculated one, to ignore its neighbours and to trap each molecule that strikes it while it's empty. Desorption follows from that by detailed balance. “At once” marks a constant over kT/h, about 10¹³ s⁻¹, where this theory fails and no spread is given. A reaction's rate is how fast an unreacted site is converted for good, if that were its only reaction. A product can fall back until its by-product leaves, or until a further step uses it up, which is assumed to take a second. Only the time that a site spends unreacted is counted, so a rate can exceed that step's. The rate includes the wait for a molecule, so it can't exceed the collisions, and methods that all reach that limit may still differ on the barrier. Tunnelling, other conformers and a weakly bound molecule's free gliding are left out, so the spread isn't the whole error. These are single steps on an ideal face, and not rates of growth."}, "known_errors": ["This method's transition states missed our check against measurements: r²SCAN+rVV10 put 18 of 19, mostly of small molecules on silicon and metals, lower against the gas than experiments do, and was off by 0.38 eV on average (76% of their mean size, or 3.7 decades in a rate at 250 °C), and rev-vdW-DF2 by 0.30 eV (59%). A second check judged r²SCAN+rVV10's mean errors by pass marks that we fixed beforehand. Its measurements are mostly of small molecules, and its desorptions mostly of weakly bound ones, near 200 K. The 55 free-energy barriers to desorption from metals were 22% off, mostly too high, which passes, but is no better than guessing one value for all (rev-vdW-DF2 was 30% off, mostly too low, and misses). Without Au and Ag r²SCAN+rVV10's error is 32%, which would miss. The 31 on bare oxides and graphite were 18% off, which passes (rev-vdW-DF2 was 29% off, and misses). The 20 prefactors of desorption were 1.5 decades off, mostly too high, which only just passes, but is no better than guessing one value for all. The 16 free-energy barriers to a first reaction on metals were 26% off, mostly too low, which misses (rev-vdW-DF2 was 26% off, mostly too low, and misses). The 14 free-energy barriers to a layer's decomposition on metals were 51% off, mostly too high, which misses, and is no better than guessing one value for all (rev-vdW-DF2 was 50% off, and misses). The worst was four times too high, in a perfect layer that left its fragments no free site, and 3 more layers gave no value. The 10 chances that a precursor reacts at a collision were 4.2 decades off, too high in 8, which misses, and is no better than guessing one value for all (rev-vdW-DF2 was 4.0 decades off, too high in 8, and misses). About half of those references are our estimates from the dose that saturates a face, whereas the calculation is for its best site. The 12 chances that H₂ or CH₄ reacts at a collision with a metal were 1.6 decades off, too high in 12, which passes (rev-vdW-DF2 was 1.0 decades off, too high in 10, and passes). The 43 full layers' densities were 27% off, which misses. On metals the outcome was right for 42 of 43 molecules that react on heating, and 18 of 27 that leave whole, which misses. Another 5 of its slowest cases hadn't ended. No rate was checked for a precursor of Mo, Ru or Hf, on a native oxide, or for any precursor on a layer.", "The layer is one packing in a small periodic cell, on an ideal slab, and a missing molecule repeats in every cell. A real layer has a range of gaps, and boundaries and dirt, and can spread aside to make room. A co-reactant can also change it, as by hydrolysing a silane's remaining ligands. So these numbers don't say whether a real film grows. No barrier in a layer has been checked against a measurement.", "Forty cases on layers were searched again, from another seed and with twice the effort. In r²SCAN+rVV10, 76 bound states moved by 0.06 eV on average (5% of the binding), and three were lower by 0.2 to 0.9 eV. 126 reactions' tops moved by 0.15 eV (13% of their mean distance from the gas's level): 12 were lower by 0.2 to 1.3 eV, and 14 higher by 0.2 to 1.0. So the fastest rate at 250 °C moved over a hundredfold on 17 of 75 faces. Both searches share their potentials and their rules for sites, and can miss the same path.", "Outside the rates, energies are electronic ones, extrapolated to no smearing, with no zero-point, thermal or entropy terms and no spin–orbit coupling. They hold for this slab and coverage, and the slab's size wasn't varied for this case.", "These are calculated steps on ideal slabs, and no forecast of whether or where a film grows, even where the methods agree. A rule that we built on such steps called 22 of 50 published cases of selective deposition rightly (44%), where always saying “no selectivity” gets 25."], "on_the_full_layer": {"the_layer_alone": {"room_above_the_roomiest_site_Å": 1.9, "work_function_eV": 3.88, "dipole_e_Å": 0.87}, "binding": {"value": {"quantity": "adsorption energy of the whole precursor, which is negative where it binds", "eV": {"r²SCAN+rVV10": -0.68, "optB88-vdW": -0.92, "rev-vdW-DF2": -0.63}, "agreement": "The slab's 3 methods with dispersion agree on the sign, and span 0.29 eV, or 43% of r²SCAN+rVV10's value."}, "held_by": "no bond or hydrogen bond, going by distances", "shortest_distances_Å": {"its H to an inhibitor's H": 2.15}, "height_of_its_Ru_above_the_undisturbed_layer's_highest_heavy_atom_Å": 4.1, "bader_charge_of_the_bound_molecule_e": 0.02}, "reactions": [{"sort": "scission of its Ru–Et-chd bond", "equation": "Ru(PhEt)(Et-chd) → Ru(PhEt)* + Et-chd*"}, {"sort": "scission of its Ru–PhEt bond", "equation": "Ru(PhEt)(Et-chd) → Ru(Et-chd)* + PhEt*"}], "not_searched": ["No attack on the inhibitor was searched, since none of the usual sorts suits it and this precursor.", "The clean face's reaction Ru(PhEt)(Et-chd) → RuC₈H₁₂* + C₈H₁₀* wasn't searched here.", "The clean face's reaction Ru(PhEt)(Et-chd) → C₁₆H₂₁Ru* + H*, by C–H scission wasn't searched here."], "rates": {"celsius": [150, 250, 350], "gas_pressure_Pa": 10, "log10_collisions_with_a_site_per_second": [4.2, 4.1, 4.1], "the_whole_molecule": {"vibrations": "estimated", "entropy_of_adsorption_J_per_mol_K_at_250_C_and_1_bar": -214, "desorption": {"log10_rate_constant_per_second": {"r²SCAN+rVV10": [12.3, "at once", "at once"], "rev-vdW-DF2": ["at once", "at once", "at once"], "optB88-vdW": [9.4, 11.3, 12.5]}}, "log10_share_of_sites_taken_if_it_did_not_react": {"r²SCAN+rVV10": [-8.1, -9.5, -10.4], "rev-vdW-DF2": [-8.8, -10.0, -10.9], "optB88-vdW": [-5.3, -7.2, -8.5], "spread": [3.5, 2.8, 2.4]}}, "reactions": [{"equation": "Ru(PhEt)(Et-chd) → Ru(PhEt)* + Et-chd*"}, {"equation": "Ru(PhEt)(Et-chd) → Ru(Et-chd)* + PhEt*"}]}}, "on_the_layer_with_one_molecule_missing": {"the_layer_alone": {"room_above_the_roomiest_site_Å": 2.7, "work_function_eV": 3.91, "dipole_e_Å": 0.85}, "binding": {"value": {"quantity": "adsorption energy of the whole precursor, which is negative where it binds", "eV": {"r²SCAN+rVV10": -0.71, "optB88-vdW": -0.91, "rev-vdW-DF2": -0.61}, "agreement": "The slab's 3 methods with dispersion agree on the sign, and span 0.30 eV, or 42% of r²SCAN+rVV10's value."}, "held_by": "no bond or hydrogen bond, going by distances", "shortest_distances_Å": {"its Ru to an inhibitor's H": 3.14}, "height_of_its_Ru_above_the_undisturbed_layer's_highest_heavy_atom_Å": 3.3, "bader_charge_of_the_bound_molecule_e": 0.06}, "reactions": [{"sort": "scission of its Ru–Et-chd bond", "equation": "Ru(PhEt)(Et-chd) → Ru(PhEt)* + Et-chd*"}, {"sort": "scission of its Ru–PhEt bond", "equation": "Ru(PhEt)(Et-chd) → Ru(Et-chd)* + PhEt*", "outcome": "Its products didn't keep their bonds as DFT relaxed them."}], "not_searched": ["No attack on the inhibitor was searched, since none of the usual sorts suits it and this precursor.", "The clean face's reaction Ru(PhEt)(Et-chd) → RuC₈H₁₂* + C₈H₁₀* wasn't searched here.", "The clean face's reaction Ru(PhEt)(Et-chd) → C₁₆H₂₁Ru* + H*, by C–H scission wasn't searched here."], "rates": {"celsius": [150, 250, 350], "gas_pressure_Pa": 10, "log10_collisions_with_a_site_per_second": [4.2, 4.1, 4.1], "the_whole_molecule": {"vibrations": "estimated", "entropy_of_adsorption_J_per_mol_K_at_250_C_and_1_bar": -214, "desorption": {"log10_rate_constant_per_second": {"r²SCAN+rVV10": [12.0, "at once", "at once"], "rev-vdW-DF2": ["at once", "at once", "at once"], "optB88-vdW": [9.6, 11.5, 12.7]}}, "log10_share_of_sites_taken_if_it_did_not_react": {"r²SCAN+rVV10": [-7.8, -9.3, -10.2], "rev-vdW-DF2": [-9.0, -10.2, -11.0], "optB88-vdW": [-5.5, -7.3, -8.6], "spread": [3.5, 2.9, 2.4]}}, "reactions": [{"equation": "Ru(PhEt)(Et-chd) → Ru(PhEt)* + Et-chd*"}]}}, "run_times": ["annealing of the layer with the learned potential PET-MAD and D3(BJ), 2 runs (199 to 212 atoms): 478 to 1,169 s each on 16 vCPUs (AMD EPYC, Intel Xeon).", "search for the precursor's poses on the layer with the learned potential PET-MAD and D3(BJ), 2 runs (238 to 251 atoms): 1,446 to 2,419 s each on 16 vCPUs (AMD EPYC).", "search for the precursor's reaction in the layer with the learned potential PET-MAD and D3(BJ), 4 runs (238 to 251 atoms): 4,007 to 5,771 s each on 16 vCPUs (AMD EPYC).", "r²SCAN+rVV10 relaxation of a molecule in the DFT code, with the learned potential PET-MAD choosing the steps (39 atoms): 51 s on 16 vCPUs (AMD EPYC).", "r²SCAN+rVV10 single point of a molecule in the DFT code, with a search for lower electronic states (39 atoms): 48 s on 16 vCPUs (AMD EPYC).", "r²SCAN+rVV10 relaxation, with the learned potential PET-MAD choosing the steps, 13 runs (199 to 251 atoms): 128 to 1,649 s each on 16 vCPUs (AMD EPYC, Intel Xeon).", "anneals by molecular dynamics, and relaxations with a learned potential, and not DFT, 6 runs (238 to 251 atoms): 95 to 213 s each on one shared H100.", "r²SCAN+rVV10 single point, with a search for lower electronic states, 8 runs (199 to 251 atoms): 1,824 to 7,316 s each on 16 vCPUs (AMD EPYC, Intel Xeon).", "a run of the DFT code that needed more memory, 8 runs (238 to 251 atoms): 1,450 to 4,805 s each on 16 vCPUs (AMD EPYC, Intel Xeon).", "r²SCAN+rVV10 single point, with a search for lower electronic states, 2 runs (238 to 251 atoms): 1,590 to 1,803 s each on 32 vCPUs (Intel Xeon).", "r²SCAN+rVV10 held relaxation, with the learned potential PET-MAD choosing the steps, 6 runs (238 to 251 atoms): 526 to 2,573 s each on 16 vCPUs (AMD EPYC, Intel Xeon).", "rev-vdW-DF2 single point, with a search for lower electronic states, 5 runs (199 to 251 atoms): 1,311 to 5,911 s each on 16 vCPUs (AMD EPYC, Intel Xeon).", "optB88-vdW single point, with a search for lower electronic states, 5 runs (199 to 251 atoms): 1,169 to 2,799 s each on 16 vCPUs (AMD EPYC, Intel Xeon).", "rev-vdW-DF2 single point of a molecule in the DFT code, with a search for lower electronic states (39 atoms): 24 s on 16 vCPUs (AMD EPYC).", "optB88-vdW single point of a molecule in the DFT code, with a search for lower electronic states (39 atoms): 28 s on 16 vCPUs (AMD EPYC).", "optB88-vdW single point, with a search for lower electronic states, 3 runs (238 to 251 atoms): 473 to 1,384 s each on 32 vCPUs (AMD EPYC, Intel Xeon).", "rev-vdW-DF2 single point, with a search for lower electronic states, 3 runs (238 to 251 atoms): 741 to 1,791 s each on 32 vCPUs (AMD EPYC, Intel Xeon)."]}